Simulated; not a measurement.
{"formula": "Ti3Zn2Ga", "space_group": "P4/mmm", "property": "altermagnetism and spin splitting", "method": {"name": "r²SCAN", "program": "dft", "known_error": "Its classing of a given order agreed with a second analysis for all 137 antiferromagnets in our tests, so it is as sure as the calculated order and structure."}, "notes": ["The remaining notes are on the crystal's structure and ground state.", "r²SCAN can give a metal moments that are too large, or that the real one lacks, and can choose the wrong order."], "caution": "The crystal's structure or ground state is in some doubt; see the notes after the results.", "values": {"is_altermagnet": false, "largest_spin_moment_within_a_sphere_μB": 0.73}, "structure": {"cell": {"a": 2.8, "c": 11.8}, "sites": [["Ti", "1a", 0, 0, 0], ["Ti", "2g", 0, 0, 0.3305], ["Zn", "2h", 0.5, 0.5, 0.1655], ["Ga", "1d", 0.5, 0.5, 0.5]], "relaxed_in": "r²SCAN", "starting_structure": "a calculated one from the Alexandria database"}, "ground_state": {"method": "r²SCAN", "program": "dft", "energy_above_hull_meV_per_atom": 32, "magnetic_order": "antiferromagnetic", "kind_of_order_is_decided_in_this_method": false}, "notes_on_the_results": {"notes": ["In the calculated order, spins are opposed in 1/4 of the Ti1–Ti1 pairs at 2.80 Å and in 1/4 of the Ti2–Ti2 pairs at 2.80 Å. An element's sites are numbered as they come in the structure. The real crystal's pattern can be another.", "It isn't an altermagnet, since a translation takes one spin's atoms to the other's, which makes the two spins' bands the same at every k-point. None of the orders that were searched is one.", "The remaining notes are on the crystal's structure and ground state.", "Another structure of this formula, one from Alexandria in space group Cmmm, lies 20 meV per atom below the crystal.", "The magnetic order is undecided, since the lowest states are too close to rank with confidence.", "In its magnetic order, a distortion strains the crystal by up to 0.5% and shifts atoms by up to 0.02 Å, which is averaged out in the structure that is given."]}}